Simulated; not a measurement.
{"formula": "KTaP2O6(P2O7)", "space_group": "P2_12_12_1", "property": "band gap under pressure", "method": {"name": "r²SCAN, from cells of slightly less and more volume with the shape and atoms relaxed, at 0 K", "program": "dft", "known_error": "In our tests of r²SCAN on nine mostly stiff crystals without moments, the gap's dE/d ln V was on average 1.0 eV from the measured one and its dE/dP 7 meV per GPa, though a soft crystal's error per GPa can be many times that."}, "notes": ["The slopes leave out spin–orbit coupling, which can change them.", "The remaining notes are on the crystal's structure and ground state.", "In a wide-gap oxide of Ti, V, Nb, Ta, Mo or W, the gap in r²SCAN is typically 0 to 15% below the measured edge of absorption, by our tests.", "With spin–orbit coupling a gap in r²SCAN is usually too narrow, so it needn't be nearer the real one than the gap without."], "caution": "The crystal's structure or ground state is in some doubt; see the notes after the results.", "structure": {"cell": {"a": 7.072, "b": 8.453, "c": 17.972}, "sites": [["K", "4a", 0.2402, 0.2006, 0.024], ["Ta", "4a", 0.2273, 0.7812, 0.7906], ["P", "4a", 0.0587, 0.7868, 0.073], ["P", "4a", 0.0803, 0.3921, 0.5729], ["P", "4a", 0.0992, 0.8418, 0.3207], ["P", "4a", 0.0984, 0.4005, 0.8344], ["O", "4a", 0.0083, 0.2688, 0.5119], ["O", "4a", 0.0052, 0.8328, 0.8542], ["O", "4a", 0.042, 0.557, 0.5543], ["O", "4a", 0.0523, 0.8414, 0.4], ["O", "4a", 0.0683, 0.3005, 0.2317], ["O", "4a", 0.0833, 0.8321, 0.7022], ["O", "4a", 0.0989, 0.399, 0.9158], ["O", "4a", 0.1168, 0.2394, 0.3828], ["O", "4a", 0.1346, 0.563, 0.7976], ["O", "4a", 0.15, 0.9361, 0.0919], ["O", "4a", 0.185, 0.9974, 0.2905], ["O", "4a", 0.1978, 0.6384, 0.0787], ["O", "4a", 0.2436, 0.7075, 0.2961]], "relaxed_in": "r²SCAN", "starting_structure": "a calculated one from the Materials Project"}, "values": {"gap_slope_with_pressure_meV_per_GPa": 85.1, "gap_slope_with_log_volume_eV": -2.5, "least_direct_gap_slope_with_log_volume_eV": -2.5, "hydrostatic_bulk_modulus_GPa": 29.4}, "ground_state": {"method": "r²SCAN", "program": "dft", "energy_above_hull_meV_per_atom": 0, "band_gap_eV": 4.32, "band_gap_with_spin_orbit_eV": 4.21, "magnetic_order": "none"}, "notes_on_the_results": {"notes": ["With 2% less and more volume (steps of 0.02 in ln V), and the shape and atoms relaxed, the pressure changes by +0.61 and −0.56 GPa, which is a bulk modulus of 29.4 GPa. Each 1% of volume changes a by 0.19%, b by 0.14% and c by 0.66%.", "The r²SCAN gap changes by +48 meV when squeezed and by −52 meV when stretched, so dE/d ln V is −2.50 eV and dE/dP is 85.1 meV per GPa.", "The gap stays direct, so the least direct gap has nearly the same slope.", "The remaining notes are on the crystal's structure and ground state.", "The ground state's band edges weren't searched for again with spin–orbit coupling, so its gap with that may be too wide."]}, "run_times": {"this_property": ["r²SCAN relaxation in a fixed cell, 6 runs (76 atoms, 48 k-points): from 3.0 min (5 steps) to 9.7 min (8 steps) on 16 vCPUs (Intel Xeon), summing to 29 min.", "r²SCAN single point with band energies, 3 runs (76 atoms): from 42 s (8 k-points, bands at 18 k-points) to 64 s (8 k-points, bands at 32 k-points) on 16 vCPUs (Intel Xeon), summing to 2.6 min.", "Together these used 8.5 vCPU-hours."]}}